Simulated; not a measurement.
{"formula": "Rb3AuPb4", "space_group": "Pmmn", "property": "refractive index and optical absorption", "method": {"name": "r²SCAN with spin–orbit coupling, by independent particles, with the shift that would give HSE06's gap without the coupling, and without excitons, local fields or phonons", "program": "dft", "known_error": "In our tests it missed 15 measured gaps of compounds of Tl, Pb or Bi by 0.4 eV on average, mostly too low, and eight refractive indices were 4% too high."}, "notes": ["Each transition is smeared by 0.1 eV, which limits how well an onset is placed.", "The remaining notes are on the crystal's structure and ground state.", "Without spin–orbit coupling, the gap in r²SCAN of a compound of Pb, Bi or Po can be far wider than the real one, as it is in PbTe and Bi₂Te₃."], "caution": "The crystal's structure or ground state is in some doubt; see the notes after the results.", "values": {"refractive_index_at_long_wavelengths": 3.63, "electronic_permittivity": 13.2, "refractive_index_at_589_nm": 3.47, "refractive_index_at_589_nm_by_polarisation": {"along a": 3.07, "along b": 3.56, "along c": 3.91}, "birefringence_at_long_wavelengths": 1.245, "birefringence_at_589_nm": 0.841, "abbe_number": null, "onset_of_direct_absorption_at_1_per_μm_eV": 0.81, "onset_above_band_gap_eV": 0.1, "onset_of_direct_absorption_at_10_per_μm_eV": 1.15, "direct_absorption_at_589_nm_per_μm": 45, "efficiency_of_an_ideal_solar_cell_0.5_μm_thick_by_direct_absorption_percent": 21.1}, "structure": {"origin_choice": 2, "cell": {"a": 7.182, "b": 13.408, "c": 6.896}, "sites": [["Rb", "2a", 0.25, 0.25, 0.0528], ["Rb", "4e", 0.25, 0.0001, 0.6753], ["Au", "2b", 0.25, 0.75, 0.8159], ["Pb", "4e", 0.25, 0.6292, 0.1674], ["Pb", "4f", 0.5213, 0.25, 0.5351]], "relaxed_in": "r²SCAN", "starting_structure": "a calculated one from the Materials Project"}, "ground_state": {"method": "r²SCAN", "program": "dft", "energy_above_hull_meV_per_atom": 0, "magnetic_order": "none"}, "notes_on_the_results": {"notes": ["Every transition is moved up by 0.10 eV, which without the coupling would make the least direct gap 0.88 eV, as in HSE06. The coupling narrows r²SCAN's least direct gap by 0.07 eV, to 0.71 eV, which the shift makes 0.81 eV. It widens r²SCAN's band gap by 0.04 eV, and the same change turns the 0.67 eV in HSE06 into 0.71 eV.", "The polarisations' onsets lie close together: their spread, from where one reaches 1 per μm to where all do, is 0.03 eV.", "Up to 8 eV, the mean ε₂, smoothed, has a peak of 14 at 2.1 eV.", "Light of 589 nm lies above the direct gap, so the index there is the real part of a complex one, which we haven't tested and which can change fast with the wavelength. The mean index doesn't rise from 656 nm to 486, where it is 3.61 and 2.89, so it has no Abbe number.", "Sunlight (AM1.5G) offers 60.4 mA/cm² above the band gap of 0.71 eV, of which a film 500 nm thick on a mirror, with no reflection at its front, absorbs 53.8 by direct transitions. With only the radiative loss of a perfect absorber with that gap, a film's efficiency would be 21.1%.", "Without the coupling, by the same functional and shift, absorption would reach 1 per μm at 0.94 eV, which is 0.27 eV above its band gap of 0.67 eV; the spread between polarisations would be 0.25 eV; at 589 nm the absorption would be 44 per μm and the index 3.67; a film's efficiency would be 18.3%.", "The onsets share the error of HSE06's gap. In our tests on 27 semiconductors to which it gave under 1 eV, HSE06 missed the measured gap by 0.2 eV on average.", "The remaining notes are on the crystal's structure and ground state.", "The crystal's relaxation moved far from the starting structure."]}, "run_times": {"this_property": ["r²SCAN single point, 2 runs (16 atoms): 12 s (18 k-points) and 24 s (64 k-points) on 4 vCPUs (AMD EPYC).", "HSE06 single point with band energies (16 atoms, 24 k-points, bands at 4 k-points): 38 s on 32 vCPUs (AMD EPYC).", "r²SCAN+SOC single point with band energies (16 atoms, 24 k-points, with a search for the band edges over many further k-points): 39 s on 16 vCPUs (AMD EPYC).", "r²SCAN+SOC ground state and band symmetries (16 atoms, 32 k-points): 5.7 min on 16 vCPUs (AMD EPYC).", "r²SCAN+SOC single point with independent-particle optics (16 atoms, 64 k-points, 512-point k-mesh for the optics, 220 empty bands): 52 min on 32 vCPUs (AMD EPYC).", "r²SCAN single point with independent-particle optics (16 atoms, 64 k-points, 512-point k-mesh for the optics, 110 empty bands): 5.0 min on 16 vCPUs (AMD EPYC).", "r²SCAN single point with independent-particle optics (16 atoms, 48 k-points, 110 empty bands): 18 min on 4 vCPUs (AMD EPYC).", "Together these used 32 vCPU-hours."]}}